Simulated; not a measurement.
{"formula": "Rb2BiNpS4", "space_group": "P2/m", "property": "band gap", "method": {"name": "HSE06, without phonons or spin–orbit coupling", "program": "dft", "known_error": "We have no test on such magnets, and in our tests on four magnetic dioxides of actinides HSE06 missed the measured gap by 0.3 eV on average."}, "notes": ["Whether the gap is direct is judged in the zone of the magnetic cell, which is twice as large as the crystal's primitive cell and folds its bands.", "Spin–orbit coupling, which is left out, may narrow this gap.", "In our tests on 266 insulators with bismuth, it took 0.45 eV off the gap in the median, and up to 1.7.", "HSE06 with spin–orbit coupling isn't set up here for magnets.", "The remaining notes are on the crystal's structure and ground state.", "A partly filled 5f shell has several states in r²SCAN, and a calculation can end in one that is up to 0.1 eV per atom above the lowest, with another gap and another ranking of the magnetic orders.", "The ground state's moments on neptunium are the spins alone, without the orbital moments that spin–orbit coupling brings. The real moments on neptunium, and their order, may be quite different, or they may vanish.", "r²SCAN puts the filled 5f levels of neptunium too high and the empty ones too low, so the real gap may be much wider than r²SCAN's.", "The ground state's two gaps alone don't show whether spin–orbit coupling has inverted the bands.", "r²SCAN+rVV10 can choose the wrong magnetic order, or give one to a crystal that really has none."], "structure": {"cell": {"a": 7.211, "b": 4.16, "c": 7.981, "beta": 107.41}, "sites": [["Rb", "1a", 0, 0, 0], ["Rb", "1e", 0.5, 0.5, 0], ["Bi", "1f", 0, 0.5, 0.5], ["Np", "1g", 0.5, 0, 0.5], ["S", "2m", 0.2357, 0, 0.701], ["S", "2n", 0.269, 0.5, 0.3003]], "relaxed_in": "r²SCAN+rVV10", "starting_structure": "a calculated one from the Alexandria database"}, "values": {"band_gap_eV": 1.83, "gap_type": "indirect, but nearly direct", "least_direct_gap_eV": 1.86, "band_gap_with_spin_orbit_eV": null}, "ground_state": {"method": "r²SCAN+rVV10", "program": "dft", "energy_above_hull_meV_per_atom": 0, "band_gap_eV": 0.91, "band_gap_with_spin_orbit_eV": 0.36, "magnetic_order": "antiferromagnetic"}, "run_times": {"this_property": ["HSE06 single point with band energies, 2 runs (16 atoms, 18 k-points, bands at 6 k-points, spin-polarised): 6.8 to 20 min each on 16 vCPUs.", "PBEsol+U single point, 2 runs (16 atoms, 6 k-points, spin-polarised): 11 s to 2.2 min each on 4 vCPUs (Intel Xeon).", "PBEsol+U search for the lowest filling of the orbitals (16 atoms, 6 k-points, spin-polarised, light settings): 2.4 min on 4 vCPUs (Intel Xeon).", "Together these used 7.4 vCPU-hours."]}}